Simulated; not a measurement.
{"formula": "TeS2", "space_group": "C2", "property": "Seebeck coefficient against doping and temperature", "of": {"carriers": "holes"}, "method": {"name": "Boltzmann equation at a constant relaxation time, on r²SCAN's bands with spin–orbit coupling and without rVV10", "program": "The DFT code and BoltzTraP2 26.3.1", "known_error": "In our only tests with gaps over 1 eV in r²SCAN, on three oxides and TiCoSb, whose gaps reach 2.2 eV, it fell short of all 14 measured coefficients, typically by a third."}, "notes": ["BoltzTraP2 interpolated the bands from 670 k-points that symmetry leaves distinct, and misses further points near the edges by about 2 meV.", "Each mass is that of one parabolic band with as many holes and the same conductivity or Seebeck coefficient.", "The values without an axis are for grains of all orientations side by side. In so low a symmetry the axes are the conductivity's principal ones, which are found anew at each doping and temperature.", "While one sign of carrier conducts, the coefficient depends on how the relaxation time changes with energy, and not on its length. The second set of values has scattering in proportion to the density of states, which in doped crystals missed measurements by more, nearly always falling short, and sometimes had the wrong sign.", "The highest power factor is sought among the dopings of 10¹⁷ to 10²¹ per cm³ that give the coefficient the carriers' own sign, and leave the Fermi level within 0.5 eV of the gap.", "Doping only moves the Fermi level in the static crystal's bands, which is crude at 10²¹ per cm³. Phonon drag and polarons are left out, and whether the crystal can be so doped or so heated isn't calculated.", "The remaining notes are on the crystal's structure and ground state.", "The gap in r²SCAN+rVV10 is typically 20 to 30% too narrow, by our tests."], "caution": "Some of these results are doubtful; see the notes after them.", "structure": {"cell": {"a": 7.885, "b": 4.171, "c": 4.919, "beta": 89.94}, "sites": [["Te", "2a", 0, 0, 0], ["S", "4c", 0.097, 0.6262, 0.6438]], "relaxed_in": "r²SCAN+rVV10", "starting_structure": "a guess, made by putting other elements into another crystal's structure, and relaxing or resizing it with learned potentials"}, "values": {"net_doping_per_cm3": [1e+18, 1e+19, 1e+20, 1e+21], "seebeck_coefficient_microvolt_per_K": {"300 K": [545, 349, 167, 41], "600 K": [634, 437, 243, 85], "900 K": [683, 490, 295, 124]}, "seebeck_coefficient_with_scattering_by_density_of_states_microvolt_per_K": {"300 K": [476, 283, 124, 8], "600 K": [578, 381, 192, 29], "900 K": [622, 430, 235, 57]}, "seebeck_coefficient_by_axis_microvolt_per_K": {"best conducting": {"300 K": [545, 349, 166, 40], "600 K": [632, 434, 241, 82], "900 K": [682, 488, 292, 121]}, "second": {"300 K": [545, 349, 168, 43], "600 K": [636, 438, 244, 83], "900 K": [678, 489, 293, 118]}, "third": {"300 K": [548, 351, 169, 41], "600 K": [639, 441, 248, 98], "900 K": [697, 505, 310, 148]}}, "conductivity_over_relaxation_time_1e18_per_ohm_m_s": {"300 K": [0.057, 0.57, 5.6, 46], "600 K": [0.053, 0.53, 5.2, 43], "900 K": [0.047, 0.47, 4.6, 38]}, "conductivity_over_relaxation_time_by_axis_1e18_per_ohm_m_s": {"best conducting": {"300 K": [0.096, 0.95, 9.3, 74], "600 K": [0.087, 0.87, 8.5, 69], "900 K": [0.077, 0.76, 7.5, 61]}, "second": {"300 K": [0.053, 0.52, 5.1, 44], "600 K": [0.049, 0.49, 4.8, 40], "900 K": [0.044, 0.43, 4.3, 35]}, "third": {"300 K": [0.024, 0.24, 2.4, 20], "600 K": [0.023, 0.23, 2.2, 19], "900 K": [0.021, 0.21, 2.1, 18]}}, "undoped_seebeck_coefficient_microvolt_per_K": {"600 K": 388, "900 K": 245}, "undoped_seebeck_coefficient_with_scattering_by_density_of_states_microvolt_per_K": {"600 K": 159, "900 K": 169}, "undoped_seebeck_coefficient_by_axis_microvolt_per_K": {"best conducting": {"600 K": 774, "900 K": 447}, "second": {"600 K": -2, "900 K": 8}, "third": {"600 K": 301, "900 K": 245}}, "undoped_conductivity_over_relaxation_time_1e18_per_ohm_m_s": {"600 K": 4.6e-05, "900 K": 0.0052}, "undoped_conductivity_over_relaxation_time_by_axis_1e18_per_ohm_m_s": {"best conducting": {"600 K": 6.1e-05, "900 K": 0.0072}, "second": {"600 K": 5.6e-05, "900 K": 0.0061}, "third": {"600 K": 2.1e-05, "900 K": 0.0023}}, "undoped_carriers_of_each_sign_per_cm3": {"600 K": 570000000000000.0, "900 K": 7e+16}, "fermi_level_below_the_valence_band_top_eV": {"300 K": [-0.09, -0.03, 0.04, 0.23], "600 K": [-0.25, -0.13, 0.0, 0.21], "900 K": [-0.43, -0.25, -0.07, 0.18]}, "conductivity_mass_in_electron_masses": {"300 K": [0.49, 0.49, 0.5, 0.61], "600 K": [0.53, 0.53, 0.54, 0.66], "900 K": [0.6, 0.6, 0.61, 0.73]}, "seebeck_mass_in_electron_masses": {"300 K": [1.5, 1.5, 1.5, 1.4], "600 K": [1.5, 1.5, 1.5, 1.5], "900 K": [1.5, 1.5, 1.5, 1.6]}, "highest_power_factor_over_relaxation_time_1e10_W_per_m_K2_s": {"300 K": 16, "600 K": 37, "900 K": 61}, "doping_at_that_power_factor_per_cm3": {"300 K": 1e+20, "600 K": 3e+20, "900 K": 6e+20}, "seebeck_coefficient_at_that_power_factor_microvolt_per_K": {"300 K": 145, "600 K": 154, "900 K": 153}, "gap_of_these_bands_eV": 1.25}, "ground_state": {"method": "r²SCAN+rVV10", "program": "dft", "energy_above_hull_meV_per_atom": 52, "magnetic_order": "none"}, "notes_on_the_results": {"notes": ["The bands have a gap of 1.25 eV, against a gap of 1.34 eV without spin–orbit coupling.", "Within 0.3 eV of their top, the valence bands have maxima at a point near k = (0.63, 0.42, 0.44) (4 valleys, in one spin–orbit branch) and at the zone-boundary point k = (0.5, 0.5, 0.5) (2 valleys, in one spin–orbit branch, 0.03 eV lower). Here k is in the reciprocal axes of the conventional cell. Valleys with a barrier of under 15 meV between them count as one. Where the coupling parts the spins, a valley that is named for a point may lie beside it.", "The undoped values hang on the gap, and the coefficient above all on the assumption that electrons and holes have the same relaxation time. At 600 and 900 K they hold only for a perfect crystal, since a real one's defects can outnumber so few carriers. At 600 K the coefficient can be tens of μV/K off, since the sums count no state over 18 kT from the Fermi level. At 300 K the gap is too wide for the sums to give them."]}, "run_times": {"this_property": ["r²SCAN single point, 2 runs (3 atoms): 6 s (120 k-points) and 9 s (486 k-points) on 4 vCPUs (AMD EPYC).", "r²SCAN single point with band energies, 3 runs (3 atoms, 120 k-points): from 5 s (bands at 35 k-points) to 10 s (bands at 207 k-points) on 4 vCPUs (AMD EPYC), summing to 21 s.", "r²SCAN+SOC single point with band energies, 3 runs (3 atoms, 120 k-points): from 7 s (bands at 269 k-points) to 13 s (bands at 301 k-points) on 16 vCPUs (AMD EPYC), summing to 29 s.", "BoltzTraP2, band interpolation and Boltzmann transport (3 atoms, 12 bands, 670 irreducible k-points): 20 s on 4 vCPUs (AMD EPYC).", "BoltzTraP2, band interpolation and search for valleys (3 atoms, 12 bands, 670 irreducible k-points): 11 s on 4 vCPUs (AMD EPYC).", "Together these used 12 vCPU-minutes."]}}